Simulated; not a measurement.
{"formula": "Ca3Al11", "space_group": "Immm", "property": "electric field gradients and quadrupole couplings", "method": {"name": "r²SCAN", "program": "dft", "known_error": "In our tests on 74 crystals, 83 quadrupole couplings of various elements lay typically 10% from the measured ones, and within 25% four times in five, though small ones can be far off."}, "notes": ["The gradients are for atoms at rest. Vzz is the tensor's principal value of largest size. A coupling is the size of eQVzz/h, for the isotope's tabulated quadrupole moment Q (Stone, IAEA, INDC(NDS)-0833, 2021). A site's number counts its element's sites in the structure's order."], "caution": "Some of these results are doubtful; see the notes after them.", "structure": {"cell": {"a": 4.384, "b": 10.06, "c": 12.833}, "sites": [["Ca", "2a", 0, 0, 0], ["Ca", "4i", 0, 0, 0.308], ["Al", "2d", 0.5, 0, 0.5], ["Al", "4h", 0, 0.2002, 0.5], ["Al", "8l", 0, 0.2784, 0.1405], ["Al", "8l", 0, 0.3697, 0.341]], "relaxed_in": "r²SCAN", "starting_structure": "a calculated one from the Alexandria database"}, "values": {"sites": {"Ca1": {"Vzz_1e21_V_per_m2": -0.78, "asymmetry": 0.7, "isotope": "43Ca", "quadrupole_coupling_size_MHz": 0.765, "highest_NQR_line_MHz": 0.155}, "Ca2": {"Vzz_1e21_V_per_m2": 0.51, "asymmetry": 0.17, "isotope": "43Ca", "quadrupole_coupling_size_MHz": 0.506, "highest_NQR_line_MHz": 0.108}, "Al1": {"Vzz_1e21_V_per_m2": -1.08, "asymmetry": 0.2, "Vzz_axis": "along c", "isotope": "27Al", "quadrupole_coupling_size_MHz": 3.83, "highest_NQR_line_MHz": 1.14}, "Al2": {"Vzz_1e21_V_per_m2": 0.9, "asymmetry": 0.21, "Vzz_axis": "along a", "isotope": "27Al", "quadrupole_coupling_size_MHz": 3.19, "highest_NQR_line_MHz": 0.948}, "Al3": {"Vzz_1e21_V_per_m2": 1.46, "asymmetry": 0.77, "Vzz_axis": "at 77° to its shortest bond (to Al)", "isotope": "27Al", "quadrupole_coupling_size_MHz": 5.16, "highest_NQR_line_MHz": 1.42}, "Al4": {"Vzz_1e21_V_per_m2": 0.3, "asymmetry": 0.74, "Vzz_axis": "towards a neighbouring Al", "isotope": "27Al", "quadrupole_coupling_size_MHz": 1.05, "highest_NQR_line_MHz": 0.289}}}, "ground_state": {"method": "r²SCAN", "program": "dft", "energy_above_hull_meV_per_atom": 14, "magnetic_order": "none"}, "notes_on_the_results": {"notes": ["At Al1, a coarser mesh of k-points changes the gradient by 7%.", "At Al4, a coarser mesh of k-points changes the gradient by 14%.", "By Löwdin's projections, Al1's p orbital along the axis of Vzz holds 0.77 electrons, and the two across it 0.67 each on average; Al2's p orbital along the axis of Vzz holds 0.69 electrons, and the two across it 0.75 each on average; Al3's p orbital along the axis of Vzz holds 0.66 electrons, and the two across it 0.76 each on average. These counts move charge from anions to cations, so they compare only between sites with like neighbours, and to about 0.03 electron. In our tests an imbalance of under 0.2 electron followed the gradient poorly.", "At Ca1 and Ca2, a coarser mesh of k-points may change the gradient by up to a quarter, or by 0.04 × 10²¹ V/m² where it is small."]}, "run_times": {"this_property": ["r²SCAN single point with electric field gradients, 2 runs (14 atoms): 6 s (324 k-points) and 11 s (675 k-points) on 16 vCPUs (AMD EPYC).", "r²SCAN single point (14 atoms, 324 k-points): 7 s on 16 vCPUs (AMD EPYC).", "Together these used 6.4 vCPU-minutes."]}}